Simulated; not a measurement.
{"formula": "TaV2Mo3", "space_group": "P4/mmm", "property": "optical response and colour of a metal", "method": {"name": "r²SCAN", "program": "dft", "known_error": "In our tests on 21 metals, its reflectance near 633 nm missed the measured one by 4 percentage points in the median, but by 19 to 28 in copper, TiN and AuAl₂, and in an earlier test by 38 in VN."}, "notes": ["The spectrum is that of independent particles, without local fields or spin–orbit coupling. The free electrons' damping isn't calculated, but taken as 0.1 eV. The transitions between bands are smeared by 0.1 eV, and their lifetimes, which would smooth peaks and dips, are left out.", "A reflectance is a flat surface's at normal incidence, and the colour is that of its mirror reflection in daylight. They and ε are means over polarisations. The film is free-standing and has that mean ε, and the sunlight is AM1.5G. The sphere is far smaller than the wavelength, and a value for a range is a mean over photon energy.", "The lowest plasmon is taken as the first energy at which ε₁ rises through zero with an ε₂ under 2, or under 5 if that zero is sharp. The strongest peak of energy loss can lie far higher. Over 8 eV ε₁ often grazes zero, so the plasmon can be many eV wide, and another zero could have counted. Its energy hasn't been tested against measurement."], "structure": {"cell": {"a": 3.114, "c": 9.347}, "sites": [["Ta", "1a", 0, 0, 0], ["V", "2g", 0, 0, 0.3371], ["Mo", "1d", 0.5, 0.5, 0.5], ["Mo", "2h", 0.5, 0.5, 0.177]], "relaxed_in": "r²SCAN", "starting_structure": "a calculated one from the Alexandria database"}, "values": {"unscreened_plasma_energy_of_free_electrons_eV": 7.42, "least_unscreened_plasma_energy_over_polarisations_eV": 6.82, "polarisation_of_plasmon_and_onset": "across c", "lowest_plasmon_eV": 11.19, "interband_onset_eV": null, "reflectance_percent": {"450 nm": 56, "550 nm": 58, "633 nm": 57, "650 nm": 57}, "permittivity_at_633_nm": {"ε1": 0.4, "ε2": 25}, "interband_ε2": {"0.5 eV": 54, "0.75 eV": 37, "1 eV": 30, "1.25 eV": 28, "1.5 eV": 29, "2 eV": 25, "3 eV": 22, "5 eV": 15}, "colour_CIELAB": {"L*": 81, "a*": -2, "b*": 1, "C*": 2}, "sunlight_absorbed_by_an_opaque_piece_percent": 33, "daylight_through_a_10_nm_film_percent": 16, "width_of_hyperbolic_range_eV": 0.0, "absorption_of_a_small_sphere_in_water_um2_per_um3": {"400 to 700 nm": 11, "700 to 1350 nm": 4.2}, "mean_interband_ε2_from_800_to_2500_nm": 33}, "ground_state": {"method": "r²SCAN", "program": "dft", "energy_above_hull_meV_per_atom": 36, "magnetic_order": "none"}, "notes_on_the_results": {"notes": ["The free electrons' plasma energy is 7.42 eV (7.7 across c and 6.8 along c). The plasmon is given for light polarised across c, where the crystal conducts best. That polarisation's ε₁ first rises through zero at 1.92 eV, but with an ε₂ of 24 that is too damped to count as a plasmon. The lowest zero that is sharp, or has little loss, is the plasmon at 11.19 eV.", "For light polarised across c, the ε₂ of the transitions between bands is already over 1 at 0.3 eV, the lowest energy that is looked at, so no onset is given. A clear window, in which it stays under 1 just above the plasmon, is looked for only where the plasmon lies under 5 eV.", "The absorption of a small sphere of it in water has no strong, clear peak between 0.5 and 5 eV, but rises to 29 μm² per μm³ by 5 eV. The sphere's plasmon needs ε₁ near −3.5 and a small ε₂.", "From 2.83 eV to 3.49 eV, ε₁ is negative for one polarisation and positive for another, and that is the widest of several such stretches. But to count as hyperbolic it has to be larger in size than ε₂ in both, and no such range is 0.05 eV wide. Within that stretch it comes nearest at 3.20 eV, where ε is −1.1 + 22i across c and 0.79 + 22i along c."]}, "run_times": {"this_property": ["r²SCAN single point with independent-particle optics (6 atoms, 726 k-points, 363-point k-mesh for the optics, 101 bands, k·p interpolation between the k-points): 60 s on 4 vCPUs (AMD EPYC)."]}}